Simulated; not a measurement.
{"formula": "Ba2Mg3Ge4", "space_group": "C2/m", "property": "electric field gradients and quadrupole couplings", "method": {"name": "r²SCAN", "program": "dft", "known_error": "In our tests on 74 crystals, 83 quadrupole couplings of various elements lay typically 10% from the measured ones, and within 25% four times in five, though small ones can be far off."}, "notes": ["The gradients are for atoms at rest. Vzz is the tensor's principal value of largest size. A coupling is the size of eQVzz/h, for the isotope's tabulated quadrupole moment Q (Stone, IAEA, INDC(NDS)-0833, 2021). A site's number counts its element's sites in the structure's order."], "caution": "Some of these results are doubtful; see the notes after them.", "structure": {"cell": {"a": 12.428, "b": 4.639, "c": 15.87, "beta": 94.16}, "sites": [["Ba", "4i", 0.0582, 0, 0.3678], ["Ba", "4i", 0.1555, 0, 0.0925], ["Mg", "4i", 0.1066, 0, 0.8438], ["Mg", "4i", 0.2204, 0, 0.5687], ["Mg", "4i", 0.3344, 0, 0.2974], ["Ge", "4i", 0.278, 0, 0.7444], ["Ge", "4i", 0.3957, 0, 0.4699], ["Ge", "4i", 0.4313, 0, 0.0555], ["Ge", "4i", 0.4825, 0, 0.7914]], "relaxed_in": "r²SCAN", "starting_structure": "a guess, made by putting other elements into another crystal's structure, and relaxing or resizing it with learned potentials"}, "values": {"sites": {"Ba1": {"Vzz_1e21_V_per_m2": 6.82, "asymmetry": 0.25, "isotope": "137Ba", "quadrupole_coupling_size_MHz": 38.9, "highest_NQR_line_MHz": 19.7}, "Ba2": {"Vzz_1e21_V_per_m2": -3.7, "asymmetry": 0.63, "isotope": "137Ba", "quadrupole_coupling_size_MHz": 21.1, "highest_NQR_line_MHz": 11.2}, "Mg1": {"Vzz_1e21_V_per_m2": -0.35, "asymmetry": 0.48, "Vzz_axis": "at 28° to its shortest bond (to Ge)", "isotope": "25Mg", "quadrupole_coupling_size_MHz": 1.69, "highest_NQR_line_MHz": 0.486}, "Mg2": {"Vzz_1e21_V_per_m2": 0.32, "asymmetry": 0.35, "Vzz_axis": "along c (towards a neighbouring Ge)", "isotope": "25Mg", "quadrupole_coupling_size_MHz": 1.55, "highest_NQR_line_MHz": 0.455}, "Mg3": {"Vzz_1e21_V_per_m2": 0.43, "asymmetry": 0.36, "Vzz_axis": "at 14° to its shortest bond (to Ge)", "isotope": "25Mg", "quadrupole_coupling_size_MHz": 2.07, "highest_NQR_line_MHz": 0.606}, "Ge1": {"Vzz_1e21_V_per_m2": 11.2, "asymmetry": 0.11, "isotope": "73Ge", "quadrupole_coupling_size_MHz": 53.3, "highest_NQR_line_MHz": 8.87}, "Ge2": {"Vzz_1e21_V_per_m2": 13.7, "asymmetry": 0.1, "isotope": "73Ge", "quadrupole_coupling_size_MHz": 65.0, "highest_NQR_line_MHz": 10.8}, "Ge3": {"Vzz_1e21_V_per_m2": 6.27, "asymmetry": 0.86, "isotope": "73Ge", "quadrupole_coupling_size_MHz": 29.7, "highest_NQR_line_MHz": 4.64}, "Ge4": {"Vzz_1e21_V_per_m2": 9.62, "asymmetry": 0.6, "isotope": "73Ge", "quadrupole_coupling_size_MHz": 45.6, "highest_NQR_line_MHz": 7.37}}}, "ground_state": {"method": "r²SCAN", "program": "dft", "energy_above_hull_meV_per_atom": 7, "magnetic_order": "none"}, "notes_on_the_results": {"notes": ["At Ba1, Ba2, Ge1, Ge2, Ge3 and Ge4, a coarser mesh of k-points may change the gradient by up to a quarter, or by 0.04 × 10²¹ V/m² where it is small.", "Where the asymmetry is near 1, Vzz's sign and axis say little."]}, "run_times": {"this_property": ["r²SCAN single point with electric field gradients, 2 runs (18 atoms): 26 s (240 k-points) and 47 s (432 k-points) on 16 vCPUs."]}}